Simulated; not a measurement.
{"formula": "CuP2", "space_group": "P2_1/c", "property": "the gap and the moments in a hybrid functional", "method": {"name": "a hybrid functional, starting from the crystal as relaxed in r²SCAN", "program": "dft", "settings": {"hybrid": "r2SCAN0"}, "run_in": "r²SCAN0", "as_run": ["The DFT code calculated the crystal as relaxed in r²SCAN, with no atom moved, in r²SCAN0, which has 25% exact exchange at every range, with the rest of exchange and correlation from r²SCAN."], "in_general": "Bands and any moments are made self-consistent in the hybrid from the ground state's magnetic order, with atoms held and without spin–orbit coupling. The less a crystal screens, the more exact exchange it needs. In our tests against 125 nonmagnetic solids' measured gaps, HSE06 was mostly nearer where PBE0 gave under 5 eV, which averaged 0.5 too wide. PBE0 was nearer above. Beyond 6.5 eV both fell short. The DFT code gives the levels and the moments, and our own scripts find the band edges among them."}, "notes": ["The DFT code calculated the crystal as relaxed in r²SCAN, with no atom moved, in r²SCAN0, which has 25% exact exchange at every range, with the rest of exchange and correlation from r²SCAN."], "structure": {"cell": {"a": 5.769, "b": 4.793, "c": 7.506, "beta": 112.53}, "sites": [["Cu", "4e", 0.1459, 0.0398, 0.42], ["P", "4e", 0.2448, 0.7202, 0.6996], ["P", "4e", 0.4072, 0.1164, 0.0807]], "relaxed_in": "r²SCAN", "starting_structure": "a measured one from the Crystallography Open Database"}, "values": {"band_gap_by_r²SCAN0_in_eV": 2.32}, "notes_on_the_results": {"notes": ["Band gap (r²SCAN0): 2.32 eV, direct, at a point near k = (0, 0, 0.19). r²SCAN's own gap is 1.00 eV, and its least direct gap is 1.02 eV. Here k is in the reciprocal axes of the conventional cell."]}, "run_times": {"this_calculation": ["r²SCAN0 single point with band energies (12 atoms, 80 k-points, bands at 10 k-points): 30 s on 16 vCPUs (AMD EPYC)."]}}